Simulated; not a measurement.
{"formula": "Ca2MgSb2", "space_group": "Cmc2_1", "property": "Seebeck coefficient against doping and temperature", "of": {"carriers": "electrons"}, "method": {"name": "Boltzmann equation at a constant relaxation time, on r²SCAN's bands with spin–orbit coupling and without rVV10", "program": "The DFT code and BoltzTraP2 26.3.1", "known_error": "In our tests on 18 doped crystals with gaps under 1 eV in r²SCAN, it missed 76 measured coefficients by 24 μV/K in the median, and nine in ten by under 100. Our checks add no k-points between the lines that a note describes, so a value can occasionally be off by several times what they show, above all where many bands cross near an edge, as in a supercell."}, "notes": ["Each mass is that of one parabolic band with as many electrons and the same conductivity or Seebeck coefficient. Those are of the electrons alone, and count the undoped crystal's own among them.", "The values without an axis are for grains of all orientations side by side.", "While one sign of carrier conducts, the coefficient depends on how the relaxation time changes with energy, and not on its length. The second set of values has scattering in proportion to the density of states, which in doped crystals missed measurements by more, nearly always falling short, and sometimes had the wrong sign.", "The highest power factor is sought among the dopings of 10¹⁷ to 10²¹ per cm³ that give the coefficient the carriers' own sign, and leave the Fermi level within 0.5 eV of the gap.", "Doping only moves the Fermi level in the static crystal's bands, which is crude at 10²¹ per cm³. Phonon drag and polarons are left out, and whether the crystal can be so doped or so heated isn't calculated.", "The remaining notes are on the crystal's structure and ground state.", "Without spin–orbit coupling, a narrow gap in r²SCAN+rVV10 of a compound of Sb, Te, Hg or Tl can be too wide as well as too narrow.", "With spin–orbit coupling a gap in r²SCAN+rVV10 is usually too narrow, so it needn't be nearer the real one than the gap without."], "caution": "Some of these results are doubtful; see the notes after them.", "values": {"net_doping_per_cm3": [1e+18, 1e+19, 1e+20, 1e+21], "seebeck_coefficient_microvolt_per_K": {"300 K": [-392, -202, -63, null], "600 K": [-482, -287, -116, null], "900 K": [-397, -339, -161, null]}, "seebeck_coefficient_with_scattering_by_density_of_states_microvolt_per_K": {"300 K": [-346, -161, -37, null], "600 K": [-432, -239, -75, null], "900 K": [-355, -284, -106, null]}, "seebeck_coefficient_by_axis_microvolt_per_K": {"a": {"300 K": [-392, -202, -62, null], "600 K": [-481, -286, -115, null], "900 K": [-478, -338, -157, null]}, "b": {"300 K": [-395, -205, -66, null], "600 K": [-487, -293, -124, null], "900 K": [-297, -348, -174, null]}, "c": {"300 K": [-393, -203, -63, null], "600 K": [-480, -288, -118, null], "900 K": [-157, -339, -168, null]}}, "conductivity_over_relaxation_time_1e18_per_ohm_m_s": {"300 K": [0.088, 0.87, 7.9, null], "600 K": [0.083, 0.82, 7.7, null], "900 K": [0.1, 0.77, 7.2, null]}, "conductivity_over_relaxation_time_by_axis_1e18_per_ohm_m_s": {"a": {"300 K": [0.2, 1.9, 18, null], "600 K": [0.19, 1.8, 17, null], "900 K": [0.21, 1.7, 16, null]}, "b": {"300 K": [0.031, 0.31, 3.0, null], "600 K": [0.031, 0.3, 3.0, null], "900 K": [0.044, 0.3, 2.9, null]}, "c": {"300 K": [0.035, 0.34, 3.2, null], "600 K": [0.033, 0.33, 3.1, null], "900 K": [0.054, 0.31, 2.9, null]}}, "undoped_seebeck_coefficient_microvolt_per_K": {"300 K": null, "600 K": -114, "900 K": -111}, "undoped_seebeck_coefficient_with_scattering_by_density_of_states_microvolt_per_K": {"300 K": null, "600 K": null, "900 K": -112}, "undoped_seebeck_coefficient_by_axis_microvolt_per_K": {"a": {"300 K": -969, "600 K": -538, "900 K": -389}, "b": {"300 K": null, "600 K": null, "900 K": 104}, "c": {"300 K": 802, "600 K": 400, "900 K": 260}}, "undoped_conductivity_over_relaxation_time_1e18_per_ohm_m_s": {"300 K": 1.6e-06, "600 K": 0.0038, "900 K": 0.065}, "undoped_conductivity_over_relaxation_time_by_axis_1e18_per_ohm_m_s": {"a": {"300 K": 2.3e-06, "600 K": 0.0057, "900 K": 0.1}, "b": {"300 K": 8.8e-07, "600 K": 0.002, "900 K": 0.036}, "c": {"300 K": 1.7e-06, "600 K": 0.0036, "900 K": 0.056}}, "undoped_carriers_of_each_sign_per_cm3": {"300 K": 10000000000000.0, "600 K": 2.6e+16, "900 K": 5e+17}, "fermi_level_above_the_conduction_band_bottom_eV": {"300 K": [-0.05, 0.02, 0.16, null], "600 K": [-0.16, -0.04, 0.15, null], "900 K": [-0.28, -0.11, 0.12, null]}, "conductivity_mass_in_electron_masses": {"300 K": [0.32, 0.33, 0.35, null], "600 K": [0.34, 0.34, 0.37, null], "900 K": [0.36, 0.37, 0.39, null]}, "seebeck_mass_in_electron_masses": {"300 K": [0.45, 0.46, 0.46, null], "600 K": [0.46, 0.46, 0.47, null], "900 K": [0.47, 0.47, 0.48, null]}, "highest_power_factor_over_relaxation_time_1e10_W_per_m_K2_s": {"300 K": 4.0, "600 K": 11, "900 K": null}, "doping_at_that_power_factor_per_cm3": {"300 K": 3e+19, "600 K": 7e+19, "900 K": null}, "seebeck_coefficient_at_that_power_factor_microvolt_per_K": {"300 K": -134, "600 K": -138, "900 K": null}, "gap_of_these_bands_eV": 0.7}, "structure": {"cell": {"a": 4.631, "b": 17.309, "c": 7.39}, "sites": [["Ca", "4a", 0, 0.0254, 0], ["Ca", "4a", 0, 0.1987, 0.3209], ["Mg", "4a", 0, 0.4013, 0.1663], ["Sb", "4a", 0, 0.177, 0.767], ["Sb", "4a", 0, 0.4349, 0.7834]], "relaxed_in": "r²SCAN+rVV10", "starting_structure": "a calculated one from the Open Quantum Materials Database"}, "ground_state": {"method": "r²SCAN+rVV10", "program": "dft", "energy_above_hull_meV_per_atom": 0, "magnetic_order": "none"}, "notes_on_the_results": {"notes": ["The undoped crystal's own electrons and holes change the coefficient by 10 μV/K or more up to 10¹⁸ per cm³ at 900 K, and the second set's often at heavier doping and lower temperature too. Those values hang on the gap, and on giving electrons and holes the same relaxation time. r²SCAN usually makes a gap too narrow. HSE06 gives these bands a gap of 0.85 eV.", "The bands have a gap of 0.70 eV, against a gap of 0.83 eV without spin–orbit coupling.", "Within 0.3 eV of their bottom, the conduction bands have minima at the zone-boundary point k = (0, 1, 0) (one valley). Here k is in the reciprocal axes of the conventional cell. Valleys with a barrier of under 15 meV between them count as one. Where two bands cross, the interpolation can make the crossing look like a valley.", "The sums count the calculated bands' states within 1.2 eV of the band edges, with BoltzTraP2's limit on the Fermi function's argument (fd._FD_XMAX) set to 60. For the second set, our script finds the mean squared velocity at each energy in bins of 0.005 meV, on up to eight randomly shifted k-meshes.", "BoltzTraP2 interpolated the bands from 430 k-points that symmetry leaves distinct, and misses further points near the edges by about 1 meV. The crystal's lattice planes lie up to 8.7 Å apart, so each k-point near a band edge was put on a line of 16 across the zone, at right angles to those planes. As a check, the sums were repeated with lines of half as many, and with a Fourier series that is smoother from one line to the next, each time with other random shifts. That changes the given tables of Seebeck coefficients and conductivities by 5% or less, with a coefficient's size taken as at least 86 μV/K and at most 500. Any that it changes by over 5%, or doesn't give, is null, as is an axis's coefficient wherever its conductivity is. So is any mass or power factor that rests on one, or itself changes by over 10%, or whose best doping isn't settled.", "The undoped values hang on the gap, and the coefficient above all on the assumption that electrons and holes have the same relaxation time. At 300 and 600 K they hold only for a perfect crystal, since a real one's defects can outnumber so few carriers.", "A Seebeck coefficient is also null where the Fermi level would lie over 0.5 eV beyond the gap, which wasn't calculated."]}, "run_times": {"this_property": ["r²SCAN single point, 2 runs (10 atoms): 26 s (36 k-points) and 43 s (160 k-points) on 4 vCPUs (AMD EPYC).", "r²SCAN single point with band energies (10 atoms, 120 k-points, bands at 83 k-points): 11 s on 16 vCPUs (AMD EPYC).", "r²SCAN single point with band energies (10 atoms, 120 k-points, bands at 16 k-points): 37 s on 4 vCPUs (AMD EPYC).", "r²SCAN+SOC single point with band energies, 4 runs (10 atoms, 60 k-points): from 22 s (bands at 26 k-points) to 56 s (bands at 77 k-points) on 16 vCPUs (AMD EPYC), summing to 2.7 min.", "r²SCAN+SOC single point with band energies, 2 runs (10 atoms, 60 k-points): 4.1 min (bands at 131 k-points) and 4.7 min (bands at 130 k-points) on 16 vCPUs (Intel Xeon).", "BoltzTraP2, band interpolation and Boltzmann transport, 3 runs (10 atoms, 14 bands): from 23 s (430 irreducible k-points) to 27 s (348 irreducible k-points) on 4 vCPUs (AMD EPYC), summing to 75 s.", "BoltzTraP2, band interpolation and search for valleys (10 atoms, 14 bands, 175 irreducible k-points): 7 s on 4 vCPUs (AMD EPYC).", "Together these used 3.3 vCPU-hours."]}}